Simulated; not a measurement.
{"formula": "Sr2Te2S5", "space_group": "P-1", "property": "Bader charges", "method": {"name": "r²SCAN+rVV10, with Bader's analysis of the density", "program": "our DFT code", "known_error": "In our tests on over 100 crystals, our DFT code's and VASP's mean charges of an element differed by 0.01 e in the median, and by about 0.3 e at most, in perchlorates, where our DFT code's match a calculation with all the electrons."}, "notes": ["Sites are numbered by element in the order of the structure's list, and are given only where an element's atoms differ by 0.05 e or more.", "A Bader charge is not an oxidation state: in a salt it's usually smaller, and in an alloy it also counts how the atoms share the space.", "Our own script averages the atoms' charges, and gives any maximum of the density on a bond between two like atoms of a non-metal or metalloid to those atoms.", "The values leave out spin–orbit coupling.", "The remaining notes are on the crystal's structure and ground state.", "Without spin–orbit coupling, a narrow gap in r²SCAN+rVV10 of a compound of Sb, Te, Hg or Tl can be too wide as well as too narrow."], "structure": {"cell": {"a": 5.747, "b": 5.952, "c": 7.972, "alpha": 66.98, "beta": 79.7, "gamma": 84.4}, "sites": [["Sr", "2i", 0.3224, 0.6337, 0.2281], ["Te", "2i", 0.2268, 0.9337, 0.6986], ["S", "1a", 0, 0, 0], ["S", "2i", 0.196, 0.5766, 0.6333], ["S", "2i", 0.4153, 0.1601, 0.1716]], "relaxed_in": "r²SCAN+rVV10", "starting_structure": "a calculated one from the Alexandria database"}, "values": {"mean_charges_e": {"Sr": 1.57, "Te": 0.75, "S": -0.93}, "charges_of_unlike_sites_e": {"S1": -0.79, "S2": -0.99, "S3": -0.94}, "mean_basin_volumes_Å3": {"Sr": 19.2, "Te": 29.1, "S": 30.0}}, "ground_state": {"method": "r²SCAN+rVV10", "program": "our DFT code", "energy_above_hull_meV_per_atom": 86, "magnetic_order": "none"}, "run_times": {"this_property": ["Our DFT code, r²SCAN+rVV10 single point with Bader charges (9 atoms, 196 k-points): 14 s on 16 vCPUs (AMD EPYC)."]}}